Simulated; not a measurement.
{"material": "amorphous Al₀.₉Si₀.₁O₁.₃₃N₀.₁₅ on GaN", "family": "amorphous insulators on GaN and silicon carbide", "design": {"channel": "GaN", "host": "Al", "guest": "Si", "share": 0.1, "nitrogen": 0.1}, "what": "one periodic stack of amorphous Al₀.₉Si₀.₁O₁.₃₃N₀.₁₅ and GaN(0001), with two interfaces", "formula": "Al46Ga120H18N128O76Si5", "method": "Quenched from the melt with the learned potential PET-MAD, and partly relaxed in r²SCAN with the channel's inner planes held. The barriers use this stack's line-up, HSE06 edges for the channel, and dielectric-dependent PBE0 edges for the vibrating glass. The channel is two mirrored halves, whose backs are capped with hydrogen and face each other across a gap.", "check_against_measurements": {"summary": "Barriers for holes were compared with 18 photoemission values from three groups, mostly of simple oxides on GaN. A change of insulator within one group's values was 0.63 eV off, against 1.03 eV for predicting no change, but among the metal oxides alone it was hardly better than predicting no change. Barriers for electrons failed the same check (1.6 eV off, no better than no change), and oxynitrides, the interface's own dipole and the other properties are unchecked.", "properties": {"barrier for holes": {"bar": "missed, with an error in a change of 0.63 eV, where 0.5 was allowed and predicting no change gives 1.03", "least_change_taken_as_resolved": "0.65 eV"}}, "failed": {"barrier for electrons": "an error in a change of 1.63 eV, against a bar of 0.50 and 1.60 for predicting no change"}}, "known_limit": "Against 12 measured cases on GaN and SiC, ten of this method's conduction edges were within about 0.8 eV, as often high as low. MgO's was about 3 eV too low, and that of an oxide of Al and Ti 1.5 eV too high. So a change in the barrier for electrons between insulators was no better than predicting none.", "caveats": ["By our own rule, a cell is partly crystallised if its cations' strongest Bragg peak is over half a perfect crystal's. Glassy ones have 0.15 to 0.4 of it, and some lie between.", "The hybrid's gaps of these glasses can miss those of real films by about 2 eV either way. Silica's is 9.9 eV against a measured 8.9 (Afanas'ev and Stesmans, 2000), and MgO's barriers on GaN are 2.3 eV for holes and 0.1 for electrons, against a measured 1.2 and 2.8 (Supardan and colleagues, 2019)."], "against_photoemission": "This very pair wasn't compared. In the check's Al₂O₃ on GaN, the insulator's conduction edge over the channel's valence edge is 0.13 eV above the median of 3 series of measurements (whose values span 0.8 eV), and the barrier for holes is within 0.1 eV of the median of 2 series of measurements (whose values span 0.8 eV). Nitrogen moves the valence edge, and this design may miss by another amount.", "quench_ps": 13.8, "partly_crystallised": false, "strongest_bragg_peak_of_the_cations": 0.211, "barriers_ev": {"electrons": 1.939, "holes": 1.488}, "r2scan_gap_at_one_k_point_ev": 2.031, "largest_force_left_ev_angstrom": 0.096, "structure_from_learned_potential": {"lattice_angstrom": [[9.567, 5.524, 0.0], [-9.567, 5.524, 0.0], [0.0, 0.0, 45.502]], "sites_fractional": [["Ga", 0.9976, 0.5007, 0.6181], ["Ga", 0.1655, 0.8351, 0.618], ["Ga", 0.0054, 0.0057, 0.6193], ["Ga", 0.1627, 0.3341, 0.6154], ["Ga", 0.3373, 0.667, 0.6145], ["Ga", 0.3382, 0.1682, 0.6203], ["Ga", 0.4979, 0.4967, 0.6152], ["Ga", 0.6721, 0.8358, 0.613], ["Ga", 0.4993, 0.9993, 0.6154], ["Ga", 0.6709, 0.3399, 0.6151], ["Ga", 0.8331, 0.6679, 0.616], ["Ga", 0.8325, 0.17, 0.6174], ["N", 0.1687, 0.6688, 0.6043], ["N", 0.3318, 0.0, 0.6037], ["N", 0.1724, 0.169, 0.6039], ["N", 0.3349, 0.5009, 0.601], ["N", 0.5035, 0.8358, 0.6015], ["N", 0.4986, 0.3304, 0.6024], ["N", 0.6649, 0.6642, 0.6019], ["N", 0.8391, 0.0061, 0.6027], ["N", 0.6637, 0.168, 0.6027], ["N", 0.836, 0.5044, 0.6014], ["N", 0.0008, 0.8344, 0.6029], ["N", 0.9954, 0.3358, 0.6022], ["Ga", 0.1661, 0.6669, 0.5602], ["Ga", 0.3326, 0.0005, 0.5602], ["Ga", 0.1678, 0.1665, 0.5606], ["Ga", 0.3335, 0.4997, 0.5589], ["Ga", 0.5002, 0.8337, 0.5588], ["Ga", 0.4989, 0.3319, 0.5596], ["Ga", 0.6664, 0.6655, 0.559], ["Ga", 0.8358, 0.0021, 0.5597], ["Ga", 0.6668, 0.167, 0.5597], ["Ga", 0.8342, 0.5007, 0.5592], ["Ga", 0.0002, 0.8338, 0.5601], ["Ga", 0.9992, 0.3339, 0.5597], ["N", 0.0, 0.5, 0.5455], ["N", 0.1667, 0.8333, 0.5455], ["N", 0.0, 0.0, 0.5455], ["N", 0.1667, 0.3333, 0.5455], ["N", 0.3333, 0.6667, 0.5455], ["N", 0.3333, 0.1667, 0.5455], ["N", 0.5, 0.5, 0.5455], ["N", 0.6667, 0.8333, 0.5455], ["N", 0.5, 0.0, 0.5455], ["N", 0.6667, 0.3333, 0.5455], ["N", 0.8333, 0.6667, 0.5455], ["N", 0.8333, 0.1667, 0.5455], ["Ga", 0.0, 0.5, 0.5025], ["Ga", 0.1667, 0.8333, 0.5025], ["Ga", 0.0, 0.0, 0.5025], ["Ga", 0.1667, 0.3333, 0.5025], ["Ga", 0.3333, 0.6667, 0.5025], ["Ga", 0.3333, 0.1667, 0.5025], ["Ga", 0.5, 0.5, 0.5025], ["Ga", 0.6667, 0.8333, 0.5025], ["Ga", 0.5, 0.0, 0.5025], ["Ga", 0.6667, 0.3333, 0.5025], ["Ga", 0.8333, 0.6667, 0.5025], ["Ga", 0.8333, 0.1667, 0.5025], ["N", 0.1667, 0.6667, 0.4884], ["N", 0.3333, 1.0, 0.4884], ["N", 0.1667, 0.1667, 0.4884], ["N", 0.3333, 0.5, 0.4884], ["N", 0.5, 0.8333, 0.4884], ["N", 0.5, 0.3333, 0.4884], ["N", 0.6667, 0.6667, 0.4884], ["N", 0.8333, 1.0, 0.4884], ["N", 0.6667, 0.1667, 0.4884], ["N", 0.8333, 0.5, 0.4884], ["N", 0.0, 0.8333, 0.4884], ["N", 1.0, 0.3333, 0.4884], ["Ga", 0.1667, 0.6667, 0.4454], ["Ga", 0.3333, 1.0, 0.4454], ["Ga", 0.1667, 0.1667, 0.4454], ["Ga", 0.3333, 0.5, 0.4454], ["Ga", 0.5, 0.8333, 0.4454], ["Ga", 0.5, 0.3333, 0.4454], ["Ga", 0.6667, 0.6667, 0.4454], ["Ga", 0.8333, 1.0, 0.4454], ["Ga", 0.6667, 0.1667, 0.4454], ["Ga", 0.8333, 0.5, 0.4454], ["Ga", 0.0, 0.8333, 0.4454], ["Ga", 1.0, 0.3333, 0.4454], ["N", 0.0, 0.5, 0.4313], ["N", 0.1667, 0.8333, 0.4313], ["N", 0.0, 0.0, 0.4313], ["N", 0.1667, 0.3333, 0.4313], ["N", 0.3333, 0.6667, 0.4313], ["N", 0.3333, 0.1667, 0.4313], ["N", 0.5, 0.5, 0.4313], ["N", 0.6667, 0.8333, 0.4313], ["N", 0.5, 0.0, 0.4313], ["N", 0.6667, 0.3333, 0.4313], ["N", 0.8333, 0.6667, 0.4313], ["N", 0.8333, 0.1667, 0.4313], ["Ga", 0.0, 0.5, 0.3883], ["Ga", 0.1667, 0.8333, 0.3883], ["Ga", 0.0, 0.0, 0.3883], ["Ga", 0.1667, 0.3333, 0.3883], ["Ga", 0.3333, 0.6667, 0.3883], ["Ga", 0.3333, 0.1667, 0.3883], ["Ga", 0.5, 0.5, 0.3883], ["Ga", 0.6667, 0.8333, 0.3883], ["Ga", 0.5, 0.0, 0.3883], ["Ga", 0.6667, 0.3333, 0.3883], ["Ga", 0.8333, 0.6667, 0.3883], ["Ga", 0.8333, 0.1667, 0.3883], ["N", 0.1667, 0.6667, 0.3742], ["N", 0.3333, 1.0, 0.3742], ["N", 0.1667, 0.1667, 0.3742], ["N", 0.3333, 0.5, 0.3742], ["N", 0.5, 0.8333, 0.3742], ["N", 0.5, 0.3333, 0.3742], ["N", 0.6667, 0.6667, 0.3742], ["N", 0.8333, 1.0, 0.3742], ["N", 0.6667, 0.1667, 0.3742], ["N", 0.8333, 0.5, 0.3742], ["N", 0.0, 0.8333, 0.3742], ["N", 1.0, 0.3333, 0.3742], ["H", 0.3333, 1.0, 0.3518], ["H", 0.1667, 0.1667, 0.3518], ["H", 0.3333, 0.5, 0.3518], ["H", 0.5, 0.8333, 0.3518], ["H", 0.6667, 0.6667, 0.3518], ["H", 0.6667, 0.1667, 0.3518], ["H", 0.8333, 0.5, 0.3518], ["H", 0.0, 0.8333, 0.3518], ["H", 1.0, 0.3333, 0.3518], ["Ga", 0.0014, 0.5095, 0.9991], ["Ga", 0.1703, 0.8469, 0.9993], ["Ga", 0.0009, 0.0038, 0.0015], ["Ga", 0.1651, 0.3362, 0.9985], ["Ga", 0.3316, 0.6629, 0.9979], ["Ga", 0.3367, 0.1718, 0.001], ["Ga", 0.5028, 0.4998, 0.9997], ["Ga", 0.6657, 0.8282, 0.9995], ["Ga", 0.5013, 0.9972, 1.0], ["Ga", 0.6703, 0.3362, 0.0024], ["Ga", 0.8305, 0.6675, 0.0029], ["Ga", 0.8287, 0.1673, 0.9987], ["N", 0.1705, 0.6754, 0.0128], ["N", 0.3393, 0.0056, 0.014], ["N", 0.169, 0.1727, 0.0144], ["N", 0.3333, 0.4971, 0.0131], ["N", 0.4982, 0.8286, 0.0133], ["N", 0.5016, 0.3345, 0.0148], ["N", 0.6637, 0.666, 0.0152], ["N", 0.8312, 0.0005, 0.0135], ["N", 0.6649, 0.1652, 0.0146], ["N", 0.8356, 0.5029, 0.0155], ["N", 0.9987, 0.8369, 0.0154], ["N", 0.9986, 0.3376, 0.0122], ["Ga", 0.1677, 0.6681, 0.0561], ["Ga", 0.3342, 0.0004, 0.057], ["Ga", 0.1673, 0.1682, 0.0572], ["Ga", 0.3333, 0.4995, 0.0564], ["Ga", 0.4994, 0.832, 0.0565], ["Ga", 0.5, 0.3337, 0.0574], ["Ga", 0.666, 0.6668, 0.0576], ["Ga", 0.8327, 0.9998, 0.0567], ["Ga", 0.6665, 0.1659, 0.0572], ["Ga", 0.8342, 0.5003, 0.0578], ["Ga", 0.0003, 0.834, 0.0576], ["Ga", 0.9998, 0.334, 0.0562], ["N", 0.0, 0.5, 0.0711], ["N", 0.1667, 0.8333, 0.0711], ["N", 0.0, 0.0, 0.0711], ["N", 0.1667, 0.3333, 0.0711], ["N", 0.3333, 0.6667, 0.0711], ["N", 0.3333, 0.1667, 0.0711], ["N", 0.5, 0.5, 0.0711], ["N", 0.6667, 0.8333, 0.0711], ["N", 0.5, 0.0, 0.0711], ["N", 0.6667, 0.3333, 0.0711], ["N", 0.8333, 0.6667, 0.0711], ["N", 0.8333, 0.1667, 0.0711], ["Ga", 0.0, 0.5, 0.1142], ["Ga", 0.1667, 0.8333, 0.1142], ["Ga", 0.0, 0.0, 0.1142], ["Ga", 0.1667, 0.3333, 0.1142], ["Ga", 0.3333, 0.6667, 0.1142], ["Ga", 0.3333, 0.1667, 0.1142], ["Ga", 0.5, 0.5, 0.1142], ["Ga", 0.6667, 0.8333, 0.1142], ["Ga", 0.5, 0.0, 0.1142], ["Ga", 0.6667, 0.3333, 0.1142], ["Ga", 0.8333, 0.6667, 0.1142], ["Ga", 0.8333, 0.1667, 0.1142], ["N", 0.1667, 0.6667, 0.1282], ["N", 0.3333, 1.0, 0.1282], ["N", 0.1667, 0.1667, 0.1282], ["N", 0.3333, 0.5, 0.1282], ["N", 0.5, 0.8333, 0.1282], ["N", 0.5, 0.3333, 0.1282], ["N", 0.6667, 0.6667, 0.1282], ["N", 0.8333, 1.0, 0.1282], ["N", 0.6667, 0.1667, 0.1282], ["N", 0.8333, 0.5, 0.1282], ["N", 0.0, 0.8333, 0.1282], ["N", 1.0, 0.3333, 0.1282], ["Ga", 0.1667, 0.6667, 0.1712], ["Ga", 0.3333, 1.0, 0.1712], ["Ga", 0.1667, 0.1667, 0.1712], ["Ga", 0.3333, 0.5, 0.1712], ["Ga", 0.5, 0.8333, 0.1712], ["Ga", 0.5, 0.3333, 0.1712], ["Ga", 0.6667, 0.6667, 0.1712], ["Ga", 0.8333, 1.0, 0.1712], ["Ga", 0.6667, 0.1667, 0.1712], ["Ga", 0.8333, 0.5, 0.1712], ["Ga", 0.0, 0.8333, 0.1712], ["Ga", 1.0, 0.3333, 0.1712], ["N", 0.0, 0.5, 0.1853], ["N", 0.1667, 0.8333, 0.1853], ["N", 0.0, 0.0, 0.1853], ["N", 0.1667, 0.3333, 0.1853], ["N", 0.3333, 0.6667, 0.1853], ["N", 0.3333, 0.1667, 0.1853], ["N", 0.5, 0.5, 0.1853], ["N", 0.6667, 0.8333, 0.1853], ["N", 0.5, 0.0, 0.1853], ["N", 0.6667, 0.3333, 0.1853], ["N", 0.8333, 0.6667, 0.1853], ["N", 0.8333, 0.1667, 0.1853], ["Ga", 0.0, 0.5, 0.2283], ["Ga", 0.1667, 0.8333, 0.2283], ["Ga", 0.0, 0.0, 0.2283], ["Ga", 0.1667, 0.3333, 0.2283], ["Ga", 0.3333, 0.6667, 0.2283], ["Ga", 0.3333, 0.1667, 0.2283], ["Ga", 0.5, 0.5, 0.2283], ["Ga", 0.6667, 0.8333, 0.2283], ["Ga", 0.5, 0.0, 0.2283], ["Ga", 0.6667, 0.3333, 0.2283], ["Ga", 0.8333, 0.6667, 0.2283], ["Ga", 0.8333, 0.1667, 0.2283], ["N", 0.1667, 0.6667, 0.2424], ["N", 0.3333, 1.0, 0.2424], ["N", 0.1667, 0.1667, 0.2424], ["N", 0.3333, 0.5, 0.2424], ["N", 0.5, 0.8333, 0.2424], ["N", 0.5, 0.3333, 0.2424], ["N", 0.6667, 0.6667, 0.2424], ["N", 0.8333, 1.0, 0.2424], ["N", 0.6667, 0.1667, 0.2424], ["N", 0.8333, 0.5, 0.2424], ["N", 0.0, 0.8333, 0.2424], ["N", 1.0, 0.3333, 0.2424], ["H", 0.3333, 1.0, 0.2648], ["H", 0.1667, 0.1667, 0.2648], ["H", 0.3333, 0.5, 0.2648], ["H", 0.5, 0.8333, 0.2648], ["H", 0.6667, 0.6667, 0.2648], ["H", 0.6667, 0.1667, 0.2648], ["H", 0.8333, 0.5, 0.2648], ["H", 0.0, 0.8333, 0.2648], ["H", 1.0, 0.3333, 0.2648], ["O", 0.3022, 0.8601, 0.8128], ["O", 0.6227, 0.1997, 0.6918], ["O", 0.6264, 0.4781, 0.9119], ["O", 0.8849, 0.2803, 0.7107], ["O", 0.1025, 0.9522, 0.8095], ["N", 0.3616, 0.1563, 0.6648], ["Al", 0.7914, 0.86, 0.7863], ["O", 0.3612, 0.9722, 0.7125], ["O", 0.9375, 0.101, 0.9079], ["O", 0.3183, 0.0325, 0.8531], ["O", 0.3302, 0.895, 0.906], ["Al", 0.7237, 0.2451, 0.9362], ["O", 0.6733, 0.3974, 0.6536], ["O", 0.5219, 0.974, 0.9596], ["O", 0.9239, 0.0884, 0.7387], ["O", 0.8056, 0.8442, 0.7084], ["O", 0.421, 0.3359, 0.8688], ["O", 0.6683, 0.8151, 0.958], ["Si", 0.9455, 0.2445, 0.74], ["Al", 0.9686, 0.9097, 0.8371], ["O", 0.1265, 0.9926, 0.716], ["Al", 0.0864, 0.6822, 0.6792], ["O", 0.3867, 0.3453, 0.7407], ["O", 0.1629, 0.3755, 0.6532], ["N", 0.0059, 0.9876, 0.6601], ["O", 0.0668, 0.2911, 0.815], ["O", 0.5437, 0.4957, 0.9605], ["O", 0.163, 0.0623, 0.9123], ["O", 0.6799, 0.3414, 0.9622], ["Al", 0.6763, 0.0134, 0.8716], ["Al", 0.959, 0.9565, 0.7293], ["O", 0.9261, 0.5112, 0.7586], ["Al", 0.0204, 0.8079, 0.7845], ["O", 0.5693, 0.0453, 0.7932], ["Al", 0.5184, 0.4185, 0.7961], ["Al", 0.2811, 0.4188, 0.7401], ["O", 0.8109, 0.5757, 0.8641], ["Al", 0.932, 0.1538, 0.832], ["O", 0.1045, 0.3511, 0.7472], ["O", 0.8319, 0.0271, 0.8033], ["Al", 0.0004, 0.7189, 0.9488], ["Al", 0.4919, 0.6485, 0.7796], ["O", 0.5562, 0.6017, 0.867], ["O", 0.1789, 0.6633, 0.7105], ["Al", 0.8123, 0.3448, 0.8545], ["O", 0.9848, 0.6621, 0.9124], ["Al", 0.813, 0.5831, 0.8247], ["N", 0.8136, 0.1509, 0.9567], ["Al", 0.4704, 0.0093, 0.9249], ["O", 0.3038, 0.4953, 0.7045], ["Al", 0.9839, 0.1741, 0.942], ["O", 0.3515, 0.467, 0.9153], ["Al", 0.7202, 0.0453, 0.7781], ["O", 0.6306, 0.0127, 0.9095], ["Si", 0.7565, 0.1753, 0.6886], ["O", 0.8121, 0.6815, 0.6572], ["Al", 0.0198, 0.0256, 0.8894], ["O", 0.8332, 0.6767, 0.9625], ["O", 0.136, 0.3429, 0.9545], ["O", 0.3591, 0.6038, 0.7533], ["O", 0.9409, 0.6409, 0.7037], ["O", 0.6255, 0.4878, 0.8261], ["Al", 0.3334, 0.6568, 0.7187], ["O", 0.2094, 0.7034, 0.8594], ["Al", 0.4768, 0.8881, 0.8167], ["O", 0.4578, 0.458, 0.6563], ["Al", 0.3878, 0.4712, 0.8783], ["Al", 0.4552, 0.0653, 0.6823], ["O", 0.0113, 0.0748, 0.8518], ["O", 0.4851, 0.9596, 0.6564], ["O", 0.5957, 0.5689, 0.7679], ["Al", 0.2456, 0.9604, 0.7385], ["Si", 0.2452, 0.4941, 0.9346], ["O", 0.3162, 0.6153, 0.9589], ["Al", 0.5028, 0.1616, 0.7809], ["O", 0.503, 0.9403, 0.8541], ["O", 0.5412, 0.1903, 0.9233], ["O", 0.3815, 0.4647, 0.8004], ["O", 0.3274, 0.0455, 0.7715], ["Al", 0.9823, 0.5044, 0.9214], ["O", 0.9231, 0.8621, 0.7631], ["Al", 0.621, 0.4672, 0.871], ["Al", 0.798, 0.5361, 0.678], ["Al", 0.8882, 0.7104, 0.8901], ["O", 0.3287, 0.1767, 0.9593], ["O", 0.0027, 0.5581, 0.9597], ["O", 0.972, 0.5442, 0.6565], ["Al", 0.157, 0.6835, 0.8203], ["O", 0.5005, 0.7755, 0.706], ["Si", 0.1505, 0.5382, 0.873], ["Al", 0.282, 0.0178, 0.8129], ["O", 0.6953, 0.0155, 0.6998], ["Al", 0.677, 0.9685, 0.9442], ["O", 0.633, 0.4598, 0.7033], ["O", 0.0011, 0.8652, 0.8719], ["Al", 0.685, 0.6443, 0.9384], ["N", 0.1462, 0.5201, 0.9095], ["O", 0.726, 0.8978, 0.8606], ["O", 0.1201, 0.7955, 0.7549], ["Al", 0.3286, 0.8879, 0.8691], ["O", 0.9989, 0.6815, 0.8113], ["N", 0.6157, 0.3373, 0.7685], ["Al", 0.7996, 0.377, 0.7784], ["O", 0.7908, 0.7583, 0.9111], ["O", 0.823, 0.2253, 0.766], ["O", 0.8134, 0.4112, 0.8167], ["Al", 0.5262, 0.8323, 0.669], ["Al", 0.6708, 0.8779, 0.7226], ["O", 0.6783, 0.8388, 0.6544], ["O", 0.3784, 0.6693, 0.6551], ["Al", 0.2217, 0.442, 0.8164], ["Al", 0.454, 0.2113, 0.8534], ["O", 0.6324, 0.2988, 0.8635], ["Al", 0.543, 0.3468, 0.9397], ["O", 0.2557, 0.4858, 0.8577], ["N", 0.8077, 0.7655, 0.8187], ["O", 0.838, 0.3527, 0.9099], ["Al", 0.3213, 0.4904, 0.6671], ["O", 0.9971, 0.4606, 0.8591], ["O", 0.7994, 0.1737, 0.8523], ["O", 0.4306, 0.2056, 0.8133], ["O", 0.5267, 0.7553, 0.8139], ["O", 0.0419, 0.0637, 0.9613], ["Al", 0.6472, 0.7413, 0.8422], ["Al", 0.5157, 0.348, 0.6735], ["Al", 0.5705, 0.434, 0.7402], ["Si", 0.1759, 0.0434, 0.9466], ["N", 0.6555, 0.8638, 0.7624], ["O", 0.1671, 0.8464, 0.6611], ["O", 0.2104, 0.5826, 0.8042], ["Al", 0.1675, 0.0101, 0.6759], ["Al", 0.0337, 0.6338, 0.7351], ["O", 0.8155, 0.1953, 0.656], ["Al", 0.8333, 0.8452, 0.6699], ["N", 0.146, 0.8863, 0.9598]]}, "structure_after_r2scan": {"lattice_angstrom": [[9.567, 5.524, 0.0], [-9.567, 5.524, 0.0], [0.0, 0.0, 45.502]], "sites_fractional": [["Ga", 0.9957, 0.4984, 0.6181], ["Ga", 0.1631, 0.8325, 0.618], ["Ga", 0.0031, 0.0034, 0.6195], ["Ga", 0.1605, 0.3322, 0.6153], ["Ga", 0.3364, 0.6662, 0.6149], ["Ga", 0.3362, 0.1657, 0.6204], ["Ga", 0.4964, 0.495, 0.6152], ["Ga", 0.6695, 0.8335, 0.6133], ["Ga", 0.4974, 0.997, 0.6155], ["Ga", 0.669, 0.3381, 0.6152], ["Ga", 0.8315, 0.6658, 0.616], ["Ga", 0.83, 0.1676, 0.6173], ["N", 0.1672, 0.6669, 0.6043], ["N", 0.3299, 0.9978, 0.6037], ["N", 0.1706, 0.1673, 0.604], ["N", 0.3337, 0.4999, 0.6011], ["N", 0.5019, 0.8343, 0.6014], ["N", 0.4967, 0.3288, 0.6024], ["N", 0.6635, 0.6626, 0.6019], ["N", 0.8368, 0.004, 0.6027], ["N", 0.6617, 0.1664, 0.6028], ["N", 0.8343, 0.5025, 0.6015], ["N", 0.9991, 0.8325, 0.6028], ["N", 0.9931, 0.3335, 0.6021], ["Ga", 0.166, 0.6667, 0.5603], ["Ga", 0.3323, 0.0002, 0.5603], ["Ga", 0.1676, 0.1663, 0.5607], ["Ga", 0.3334, 0.4998, 0.559], ["Ga", 0.5001, 0.8336, 0.5588], ["Ga", 0.4986, 0.3317, 0.5597], ["Ga", 0.6663, 0.6654, 0.5591], ["Ga", 0.8355, 0.0019, 0.5598], ["Ga", 0.6664, 0.1669, 0.5597], ["Ga", 0.8339, 0.5007, 0.5593], ["Ga", 0.0001, 0.8336, 0.5601], ["Ga", 0.9988, 0.3337, 0.5597], ["N", 0.0, 0.5, 0.5455], ["N", 0.1667, 0.8333, 0.5455], ["N", 0.0, 0.0, 0.5455], ["N", 0.1667, 0.3333, 0.5455], ["N", 0.3333, 0.6667, 0.5455], ["N", 0.3333, 0.1667, 0.5455], ["N", 0.5, 0.5, 0.5455], ["N", 0.6667, 0.8333, 0.5455], ["N", 0.5, 0.0, 0.5455], ["N", 0.6667, 0.3333, 0.5455], ["N", 0.8333, 0.6667, 0.5455], ["N", 0.8333, 0.1667, 0.5455], ["Ga", 0.0, 0.5, 0.5025], ["Ga", 0.1667, 0.8333, 0.5025], ["Ga", 0.0, 0.0, 0.5025], ["Ga", 0.1667, 0.3333, 0.5025], ["Ga", 0.3333, 0.6667, 0.5025], ["Ga", 0.3333, 0.1667, 0.5025], ["Ga", 0.5, 0.5, 0.5025], ["Ga", 0.6667, 0.8333, 0.5025], ["Ga", 0.5, 0.0, 0.5025], ["Ga", 0.6667, 0.3333, 0.5025], ["Ga", 0.8333, 0.6667, 0.5025], ["Ga", 0.8333, 0.1667, 0.5025], ["N", 0.1667, 0.6667, 0.4884], ["N", 0.3333, 1.0, 0.4884], ["N", 0.1667, 0.1667, 0.4884], ["N", 0.3333, 0.5, 0.4884], ["N", 0.5, 0.8333, 0.4884], ["N", 0.5, 0.3333, 0.4884], ["N", 0.6667, 0.6667, 0.4884], ["N", 0.8333, 1.0, 0.4884], ["N", 0.6667, 0.1667, 0.4884], ["N", 0.8333, 0.5, 0.4884], ["N", 0.0, 0.8333, 0.4884], ["N", 1.0, 0.3333, 0.4884], ["Ga", 0.1667, 0.6667, 0.4454], ["Ga", 0.3333, 1.0, 0.4454], ["Ga", 0.1667, 0.1667, 0.4454], ["Ga", 0.3333, 0.5, 0.4454], ["Ga", 0.5, 0.8333, 0.4454], ["Ga", 0.5, 0.3333, 0.4454], ["Ga", 0.6667, 0.6667, 0.4454], ["Ga", 0.8333, 1.0, 0.4454], ["Ga", 0.6667, 0.1667, 0.4454], ["Ga", 0.8333, 0.5, 0.4454], ["Ga", 0.0, 0.8333, 0.4454], ["Ga", 1.0, 0.3333, 0.4454], ["N", 0.0, 0.5, 0.4313], ["N", 0.1667, 0.8333, 0.4313], ["N", 0.0, 0.0, 0.4313], ["N", 0.1667, 0.3333, 0.4313], ["N", 0.3333, 0.6667, 0.4313], ["N", 0.3333, 0.1667, 0.4313], ["N", 0.5, 0.5, 0.4313], ["N", 0.6667, 0.8333, 0.4313], ["N", 0.5, 0.0, 0.4313], ["N", 0.6667, 0.3333, 0.4313], ["N", 0.8333, 0.6667, 0.4313], ["N", 0.8333, 0.1667, 0.4313], ["Ga", 0.0, 0.5, 0.3883], ["Ga", 0.1667, 0.8333, 0.3883], ["Ga", 0.0, 0.0, 0.3883], ["Ga", 0.1667, 0.3333, 0.3883], ["Ga", 0.3333, 0.6667, 0.3883], ["Ga", 0.3333, 0.1667, 0.3883], ["Ga", 0.5, 0.5, 0.3883], ["Ga", 0.6667, 0.8333, 0.3883], ["Ga", 0.5, 0.0, 0.3883], ["Ga", 0.6667, 0.3333, 0.3883], ["Ga", 0.8333, 0.6667, 0.3883], ["Ga", 0.8333, 0.1667, 0.3883], ["N", 0.1667, 0.6667, 0.3742], ["N", 0.3333, 1.0, 0.3742], ["N", 0.1667, 0.1667, 0.3742], ["N", 0.3333, 0.5, 0.3742], ["N", 0.5, 0.8333, 0.3742], ["N", 0.5, 0.3333, 0.3742], ["N", 0.6667, 0.6667, 0.3742], ["N", 0.8333, 1.0, 0.3742], ["N", 0.6667, 0.1667, 0.3742], ["N", 0.8333, 0.5, 0.3742], ["N", 0.0, 0.8333, 0.3742], ["N", 1.0, 0.3333, 0.3742], ["H", 0.3333, 1.0, 0.3518], ["H", 0.1667, 0.1667, 0.3518], ["H", 0.3333, 0.5, 0.3518], ["H", 0.5, 0.8333, 0.3518], ["H", 0.6667, 0.6667, 0.3518], ["H", 0.6667, 0.1667, 0.3518], ["H", 0.8333, 0.5, 0.3518], ["H", 0.0, 0.8333, 0.3518], ["H", 1.0, 0.3333, 0.3518], ["Ga", 0.0024, 0.5084, 0.9993], ["Ga", 0.1714, 0.8454, 0.9993], ["Ga", 0.0024, 0.0028, 0.0011], ["Ga", 0.1661, 0.3359, 0.9985], ["Ga", 0.333, 0.662, 0.9976], ["Ga", 0.338, 0.1715, 0.0011], ["Ga", 0.5037, 0.4985, 0.9998], ["Ga", 0.6668, 0.8275, 0.9997], ["Ga", 0.5024, 0.9957, 0.9999], ["Ga", 0.6704, 0.3344, 0.0027], ["Ga", 0.8308, 0.6661, 0.0027], ["Ga", 0.8297, 0.1654, 0.9986], ["N", 0.172, 0.6744, 0.0128], ["N", 0.3404, 0.005, 0.0138], ["N", 0.1702, 0.1721, 0.0142], ["N", 0.3342, 0.4965, 0.0131], ["N", 0.4986, 0.8274, 0.0135], ["N", 0.5023, 0.3334, 0.0151], ["N", 0.6646, 0.6646, 0.0153], ["N", 0.8338, 0.0001, 0.0136], ["N", 0.6662, 0.1636, 0.0146], ["N", 0.8362, 0.5017, 0.0155], ["N", 0.9995, 0.8358, 0.0151], ["N", 0.9994, 0.3367, 0.0123], ["Ga", 0.168, 0.6682, 0.0561], ["Ga", 0.3345, 0.0005, 0.0569], ["Ga", 0.1673, 0.1681, 0.0571], ["Ga", 0.3334, 0.4995, 0.0564], ["Ga", 0.4993, 0.8318, 0.0565], ["Ga", 0.5, 0.3336, 0.0575], ["Ga", 0.6661, 0.6666, 0.0576], ["Ga", 0.8332, 0.9999, 0.0567], ["Ga", 0.6666, 0.1656, 0.0572], ["Ga", 0.8343, 0.5004, 0.0577], ["Ga", 0.0002, 0.8339, 0.0575], ["Ga", 0.9998, 0.3338, 0.0562], ["N", 0.0, 0.5, 0.0711], ["N", 0.1667, 0.8333, 0.0711], ["N", 0.0, 0.0, 0.0711], ["N", 0.1667, 0.3333, 0.0711], ["N", 0.3333, 0.6667, 0.0711], ["N", 0.3333, 0.1667, 0.0711], ["N", 0.5, 0.5, 0.0711], ["N", 0.6667, 0.8333, 0.0711], ["N", 0.5, 0.0, 0.0711], ["N", 0.6667, 0.3333, 0.0711], ["N", 0.8333, 0.6667, 0.0711], ["N", 0.8333, 0.1667, 0.0711], ["Ga", 0.0, 0.5, 0.1142], ["Ga", 0.1667, 0.8333, 0.1142], ["Ga", 0.0, 0.0, 0.1142], ["Ga", 0.1667, 0.3333, 0.1142], ["Ga", 0.3333, 0.6667, 0.1142], ["Ga", 0.3333, 0.1667, 0.1142], ["Ga", 0.5, 0.5, 0.1142], ["Ga", 0.6667, 0.8333, 0.1142], ["Ga", 0.5, 0.0, 0.1142], ["Ga", 0.6667, 0.3333, 0.1142], ["Ga", 0.8333, 0.6667, 0.1142], ["Ga", 0.8333, 0.1667, 0.1142], ["N", 0.1667, 0.6667, 0.1282], ["N", 0.3333, 1.0, 0.1282], ["N", 0.1667, 0.1667, 0.1282], ["N", 0.3333, 0.5, 0.1282], ["N", 0.5, 0.8333, 0.1282], ["N", 0.5, 0.3333, 0.1282], ["N", 0.6667, 0.6667, 0.1282], ["N", 0.8333, 1.0, 0.1282], ["N", 0.6667, 0.1667, 0.1282], ["N", 0.8333, 0.5, 0.1282], ["N", 0.0, 0.8333, 0.1282], ["N", 1.0, 0.3333, 0.1282], ["Ga", 0.1667, 0.6667, 0.1712], ["Ga", 0.3333, 1.0, 0.1712], ["Ga", 0.1667, 0.1667, 0.1712], ["Ga", 0.3333, 0.5, 0.1712], ["Ga", 0.5, 0.8333, 0.1712], ["Ga", 0.5, 0.3333, 0.1712], ["Ga", 0.6667, 0.6667, 0.1712], ["Ga", 0.8333, 1.0, 0.1712], ["Ga", 0.6667, 0.1667, 0.1712], ["Ga", 0.8333, 0.5, 0.1712], ["Ga", 0.0, 0.8333, 0.1712], ["Ga", 1.0, 0.3333, 0.1712], ["N", 0.0, 0.5, 0.1853], ["N", 0.1667, 0.8333, 0.1853], ["N", 0.0, 0.0, 0.1853], ["N", 0.1667, 0.3333, 0.1853], ["N", 0.3333, 0.6667, 0.1853], ["N", 0.3333, 0.1667, 0.1853], ["N", 0.5, 0.5, 0.1853], ["N", 0.6667, 0.8333, 0.1853], ["N", 0.5, 0.0, 0.1853], ["N", 0.6667, 0.3333, 0.1853], ["N", 0.8333, 0.6667, 0.1853], ["N", 0.8333, 0.1667, 0.1853], ["Ga", 0.0, 0.5, 0.2283], ["Ga", 0.1667, 0.8333, 0.2283], ["Ga", 0.0, 0.0, 0.2283], ["Ga", 0.1667, 0.3333, 0.2283], ["Ga", 0.3333, 0.6667, 0.2283], ["Ga", 0.3333, 0.1667, 0.2283], ["Ga", 0.5, 0.5, 0.2283], ["Ga", 0.6667, 0.8333, 0.2283], ["Ga", 0.5, 0.0, 0.2283], ["Ga", 0.6667, 0.3333, 0.2283], ["Ga", 0.8333, 0.6667, 0.2283], ["Ga", 0.8333, 0.1667, 0.2283], ["N", 0.1667, 0.6667, 0.2424], ["N", 0.3333, 1.0, 0.2424], ["N", 0.1667, 0.1667, 0.2424], ["N", 0.3333, 0.5, 0.2424], ["N", 0.5, 0.8333, 0.2424], ["N", 0.5, 0.3333, 0.2424], ["N", 0.6667, 0.6667, 0.2424], ["N", 0.8333, 1.0, 0.2424], ["N", 0.6667, 0.1667, 0.2424], ["N", 0.8333, 0.5, 0.2424], ["N", 0.0, 0.8333, 0.2424], ["N", 1.0, 0.3333, 0.2424], ["H", 0.3333, 1.0, 0.2648], ["H", 0.1667, 0.1667, 0.2648], ["H", 0.3333, 0.5, 0.2648], ["H", 0.5, 0.8333, 0.2648], ["H", 0.6667, 0.6667, 0.2648], ["H", 0.6667, 0.1667, 0.2648], ["H", 0.8333, 0.5, 0.2648], ["H", 0.0, 0.8333, 0.2648], ["H", 1.0, 0.3333, 0.2648], ["O", 0.2996, 0.849, 0.8124], ["O", 0.6183, 0.1907, 0.6925], ["O", 0.6183, 0.4599, 0.9123], ["O", 0.8779, 0.2651, 0.7108], ["O", 0.0978, 0.9403, 0.8099], ["N", 0.3582, 0.1525, 0.665], ["Al", 0.7836, 0.8461, 0.7862], ["O", 0.3548, 0.9634, 0.7122], ["O", 0.949, 0.1048, 0.9071], ["O", 0.3167, 0.0204, 0.853], ["O", 0.3299, 0.8834, 0.9056], ["Al", 0.722, 0.2406, 0.9368], ["O", 0.6691, 0.3916, 0.6538], ["O", 0.5225, 0.9708, 0.9596], ["O", 0.918, 0.0763, 0.7388], ["O", 0.7999, 0.8351, 0.7085], ["O", 0.4171, 0.3233, 0.869], ["O", 0.6705, 0.8151, 0.9592], ["Si", 0.9404, 0.2324, 0.7401], ["Al", 0.9628, 0.9021, 0.8371], ["O", 0.1204, 0.9822, 0.7163], ["Al", 0.0838, 0.6765, 0.6793], ["O", 0.3815, 0.334, 0.7382], ["O", 0.1613, 0.3748, 0.6529], ["N", 0.0023, 0.9829, 0.6603], ["O", 0.0593, 0.2834, 0.8143], ["O", 0.5409, 0.4856, 0.9607], ["O", 0.1704, 0.0605, 0.9117], ["O", 0.6706, 0.3295, 0.9627], ["Al", 0.673, 0.9988, 0.8711], ["Al", 0.9525, 0.9439, 0.7297], ["O", 0.9188, 0.501, 0.7582], ["Al", 0.0136, 0.7958, 0.785], ["O", 0.5661, 0.0342, 0.7933], ["Al", 0.5152, 0.4029, 0.7968], ["Al", 0.2751, 0.4062, 0.7387], ["O", 0.808, 0.568, 0.8644], ["Al", 0.9285, 0.1444, 0.8315], ["O", 0.0999, 0.3395, 0.7468], ["O", 0.8286, 0.0155, 0.8035], ["Al", 0.0015, 0.7159, 0.9486], ["Al", 0.4779, 0.6247, 0.7811], ["O", 0.5517, 0.589, 0.8672], ["O", 0.1738, 0.6549, 0.711], ["Al", 0.8084, 0.3319, 0.8534], ["O", 0.9846, 0.6582, 0.9123], ["Al", 0.8105, 0.573, 0.8249], ["N", 0.8142, 0.1468, 0.9564], ["Al", 0.4708, 0.9984, 0.9242], ["O", 0.2965, 0.4877, 0.7039], ["Al", 0.9859, 0.1728, 0.9416], ["O", 0.3488, 0.4581, 0.9155], ["Al", 0.7174, 0.0348, 0.7781], ["O", 0.6287, 0.9975, 0.9091], ["Si", 0.7497, 0.1635, 0.6886], ["O", 0.8092, 0.6767, 0.6571], ["Al", 0.0291, 0.0278, 0.8886], ["O", 0.8324, 0.6684, 0.9622], ["O", 0.1359, 0.341, 0.9549], ["O", 0.3529, 0.5883, 0.7534], ["O", 0.9382, 0.6363, 0.7037], ["O", 0.6228, 0.4768, 0.8266], ["Al", 0.3278, 0.6468, 0.7192], ["O", 0.2059, 0.6912, 0.8591], ["Al", 0.4733, 0.8739, 0.8161], ["O", 0.4554, 0.4557, 0.6563], ["Al", 0.3838, 0.4588, 0.8785], ["Al", 0.45, 0.06, 0.6824], ["O", 0.0138, 0.071, 0.851], ["O", 0.4817, 0.9563, 0.6564], ["O", 0.5873, 0.5539, 0.7686], ["Al", 0.2401, 0.9503, 0.7386], ["Si", 0.2451, 0.49, 0.9346], ["O", 0.3179, 0.6128, 0.9587], ["Al", 0.499, 0.1493, 0.7809], ["O", 0.5002, 0.9254, 0.8536], ["O", 0.5404, 0.1789, 0.9229], ["O", 0.3752, 0.447, 0.8011], ["O", 0.3233, 0.0353, 0.7715], ["Al", 0.9829, 0.501, 0.9217], ["O", 0.9166, 0.8489, 0.7632], ["Al", 0.6181, 0.4552, 0.8711], ["Al", 0.7947, 0.5312, 0.678], ["Al", 0.8859, 0.7043, 0.89], ["O", 0.3347, 0.177, 0.9587], ["O", 0.0052, 0.5566, 0.9599], ["O", 0.969, 0.5397, 0.6566], ["Al", 0.1556, 0.6729, 0.8199], ["O", 0.4945, 0.7651, 0.7066], ["Si", 0.1459, 0.5262, 0.8729], ["Al", 0.2777, 0.0056, 0.8128], ["O", 0.6845, 0.0002, 0.6986], ["Al", 0.677, 0.9634, 0.9444], ["O", 0.6308, 0.4546, 0.7035], ["O", 0.9973, 0.8611, 0.8722], ["Al", 0.6812, 0.6206, 0.9376], ["N", 0.1454, 0.5144, 0.9095], ["O", 0.7257, 0.8854, 0.8601], ["O", 0.1153, 0.786, 0.7554], ["Al", 0.327, 0.8756, 0.8687], ["O", 0.9967, 0.6692, 0.8115], ["N", 0.6097, 0.3254, 0.7686], ["Al", 0.7944, 0.366, 0.778], ["O", 0.781, 0.7411, 0.911], ["O", 0.8194, 0.2151, 0.7661], ["O", 0.8099, 0.4004, 0.8164], ["Al", 0.5278, 0.8338, 0.6704], ["Al", 0.6646, 0.8671, 0.7231], ["O", 0.6748, 0.8332, 0.6544], ["O", 0.378, 0.6695, 0.6554], ["Al", 0.2171, 0.4294, 0.8167], ["Al", 0.4512, 0.1996, 0.8535], ["O", 0.6303, 0.2877, 0.8633], ["Al", 0.5295, 0.3277, 0.9402], ["O", 0.2496, 0.4709, 0.8579], ["N", 0.8052, 0.7537, 0.8186], ["O", 0.8381, 0.3492, 0.9112], ["Al", 0.3197, 0.4901, 0.6668], ["O", 0.9917, 0.4479, 0.8594], ["O", 0.7947, 0.1607, 0.852], ["O", 0.4275, 0.1949, 0.8135], ["O", 0.5228, 0.7396, 0.814], ["O", 0.0466, 0.0635, 0.9608], ["Al", 0.6439, 0.7274, 0.8423], ["Al", 0.5115, 0.345, 0.6738], ["Al", 0.5649, 0.423, 0.7403], ["Si", 0.1793, 0.0415, 0.9462], ["N", 0.6512, 0.8557, 0.7626], ["O", 0.1631, 0.8412, 0.6612], ["O", 0.2147, 0.5748, 0.8046], ["Al", 0.1632, 0.0041, 0.6763], ["Al", 0.0277, 0.6256, 0.7351], ["O", 0.8094, 0.1862, 0.656], ["Al", 0.8292, 0.8396, 0.67], ["N", 0.148, 0.8845, 0.9596]]}, "definitions": "The barrier for holes is the channel's valence edge less the insulator's, and that for electrons is the insulator's conduction edge less the channel's. By our own rule, the glass's valence edge passes over one filled level for every 20 anions, which in oxides usually puts it 0.2 to 0.7 eV under the highest, and with nitrogen can put it further. Its conduction edge passes over up to as many empty levels that are spread over fewer than ten atoms.", "run_times": ["r²SCAN and HSE06 on the channel's crystal (4 atoms): 11 s on 16 vCPUs (Intel Xeon).", "melt, quench and vibrations of the glass with PET-MAD, 6 runs (124 atoms): 2,139 to 3,249 s each on 4 vCPUs (AMD EPYC).", "r²SCAN relaxation of the glass in the DFT code, 6 runs (124 atoms): 115 to 525 s each on 16 vCPUs (AMD EPYC, Intel Xeon).", "levels of the glass in the DFT code, once with HSE06 and twice with dielectric-dependent PBE0, 6 runs (124 atoms): 134 to 297 s each on 16 vCPUs (AMD EPYC).", "melt and quench of the insulator on the channel with PET-MAD, 10 runs (303 atoms): 1,442 to 3,400 s each on 16 vCPUs (AMD EPYC).", "r²SCAN relaxation of the stack in the DFT code, 10 runs (393 atoms): 274 to 1,397 s each on 16 vCPUs (AMD EPYC, Intel Xeon)."]}